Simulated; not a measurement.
{"material": "Ni₂In with Zn on 1 of 8 In sites", "family": "alloyed compounds of solder joints and wire bonds", "design": {"compound": "Ni2In", "pad_additive": "none", "pad_percent": 30, "solder_additive": "Zn", "solder_percent": 10}, "formula": "Ni16In7Zn", "started_from": "a measured structure of the plain compound (source paper unknown; Crystallography Open Database 7063465)", "space_group_of_that_start": "P6_3/mmc", "method": "r²SCAN, at 0 K, with the cell and atoms relaxed and without spin–orbit coupling", "check_against_measurements": {"summary": "For plain compounds the change of volume passed its check against diffraction, where differences between two missed by 1.6 percentage points (root mean square, 106 crystals), or 2.1 for those of Fe and Co (19). So did an additive's effect on it in alloys without Fe or Co, missing by 0.8 in 10 series. The heat was compared with calorimetry on 52 crystals, and on 11 additions, whose effects it missed by 3.7 kJ for each mole of atoms, against a bar of 2.5, and the energy above rivals is unchecked.", "properties": {"change of volume": {"bar": "missed, with an error in an additive's effect of 1.01 percentage points in alloys with Fe or Co, the only ones that missed, against a bar of 1 and 1.7 for predicting no change", "least_change_taken_as_resolved": "2.2 percentage points"}, "heat of reaction": {"bar": "missed, with an error in a change of 11 kJ for each mole of atoms, against a bar of 8 and 27 for predicting no change", "least_change_taken_as_resolved": "11.1 kJ/mol of atoms"}}}, "warnings": "The compound is in the lowest of the ordered structures that were tried, which isn't always the one that is known, and it may form only when hot or under pressure. Most measured compounds of Cu, Ni, Fe and Co give out more heat than is calculated, so a positive heat needn't mean that one doesn't form. The rivals are the elements and a list of binary compounds, calculated in the same way, with no solid solutions or ternary compounds. Phonons aren't tested.", "volume_change_on_forming_from_the_solid_elements_percent": -10.79, "heat_of_formation_kJ_per_mole_of_atoms": -4.64, "energy_above_its_rivals_kJ_per_mole_of_atoms": 9.92, "rivals_lowest_mixture_by_shares_of_the_atoms": {"Ni": 0.333, "NiIn": 0.583, "NiZn": 0.083}, "largest_move_of_an_atom_on_relaxing_angstrom": 0.88, "largest_strain_of_the_cells_shape_percent": 13.6, "passes_the_test_of_stability": false, "test_of_stability": "On relaxing, no atom moves by over 0.6 Å and the cell's shape strains by at most 12%. The crystal also lies at most 5 kJ for each mole of atoms above its rivals, or, if the compound without additives already lies above its own rivals, at most 5 kJ more than that.", "volume_cubic_angstrom_per_atom": 13.627, "density_g_per_cm3": 9.181, "structure_before_relaxing": {"cell_angstrom": [[0.0, 5.1577, 7.3047], [4.2174, 0.0, 7.3047], [4.2174, 5.1577, 0.0]], "symbols": ["Ni", "Ni", "Ni", "Ni", "In", "In", "Ni", "Ni", "Ni", "Ni", "In", "In", "Ni", "Ni", "Ni", "Ni", "In", "In", "Ni", "Ni", "Ni", "Ni", "In", "Zn"], "fractional_positions": [[0.75, 0.0, -0.0], [0.0, 0.75, 0.25], [0.70833, 0.70833, 0.29167], [0.79167, 0.79167, 0.70833], [0.95833, 0.45833, 0.54167], [0.54167, 0.04167, 0.45833], [0.75, 0.5, 0.0], [-0.0, 0.25, 0.25], [0.70833, 0.20833, 0.29167], [0.79167, 0.29167, 0.70833], [0.95833, 0.95833, 0.54167], [0.54167, 0.54167, 0.45833], [0.25, 0.5, 0.5], [0.5, 0.25, 0.75], [0.20833, 0.20833, 0.79167], [0.29167, 0.29167, 0.20833], [0.45833, 0.95833, 0.04167], [0.04167, 0.54167, 0.95833], [0.25, -0.0, 0.5], [0.5, 0.75, 0.75], [0.20833, 0.70833, 0.79167], [0.29167, 0.79167, 0.20833], [0.45833, 0.45833, 0.04167], [0.04167, 0.04167, 0.95833]]}, "structure_after_relaxing": {"cell_angstrom": [[0.0, 4.8494, 8.3777], [4.0251, -0.0, 8.3777], [4.0251, 4.8494, 0.0]], "symbols": ["Ni", "Ni", "Ni", "Ni", "In", "In", "Ni", "Ni", "Ni", "Ni", "In", "In", "Ni", "Ni", "Ni", "Ni", "In", "In", "Ni", "Ni", "Ni", "Ni", "In", "Zn"], "fractional_positions": [[0.72543, -0.02372, 0.02372], [-0.02372, 0.72543, 0.27457], [0.64189, 0.64189, 0.35811], [0.80454, 0.80454, 0.69546], [0.95199, 0.45192, 0.54808], [0.48438, -0.00258, 0.51562], [0.71755, 0.4748, 0.03281], [-0.03281, 0.22516, 0.28245], [0.64232, 0.13886, 0.35768], [0.81456, 0.29092, 0.70908], [0.95307, 0.95307, 0.54693], [0.49295, 0.49295, 0.50705], [0.2223, 0.47234, 0.52766], [0.47234, 0.2223, 0.7777], [0.12727, 0.12727, 0.87273], [0.30454, 0.30454, 0.19546], [0.45192, 0.95199, 0.04801], [-0.00258, 0.48438, 1.00258], [0.22516, -0.03281, 0.5252], [0.4748, 0.71755, 0.77484], [0.13886, 0.64232, 0.86114], [0.29092, 0.81456, 0.18544], [0.45307, 0.45307, 0.04693], [-0.01517, -0.01517, 1.01517]]}, "additives_sites": "One ordered arrangement, the lowest that the learned potential PET-MAD found on relaxing candidates. It also gave the starting volume.", "unused_percentage": "Where the design's additive is \"none\", nothing is added, and the percentage beside it has no effect.", "run_times": ["search of arrangements with the learned potential PET-MAD (24 atoms): 27 s on 16 vCPUs (AMD EPYC).", "r²SCAN relaxation of the cell, 2 runs (24 atoms): 1,497 to 4,862 s each on 16 vCPUs (AMD EPYC).", "r²SCAN bands in the DFT code (24 atoms): 65 s on 16 vCPUs (AMD EPYC)."]}